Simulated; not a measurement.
{"formula": "UAs2", "space_group": "P4/nmm", "property": "relaxed structure and ground state", "method": {"name": "optB88-vdW", "program": "VASP 6.6.1", "in_general": "The crystal is relaxed with density functional theory in VASP, a plane-wave PAW code, using optB88-vdW, a nonlocal van der Waals functional, with spin. DFT starts from a learned potential's guess (PET-MAD or PET-OMat) where that lies near the starting structure, and from the starting structure too where the guess goes far. A few collinear magnetic orders are tried wherever a moment survives, and the relaxation keeps the starting symmetry unless such an order lowers it. All this is at 0 K, for perfectly ordered crystals, without zero-point energy, spin–orbit coupling or a Hubbard U. VASP gives the energies, forces and stresses, and our own optimiser moves the atoms and the cell, with the stress corrected for the finite cutoff.", "caveats": ["The moments on uranium are the spins alone, without the orbital moment, which opposes the spin and is usually as large or larger. The real moments on uranium, and their order, may be quite different, and in many such metals they vanish.", "Spin–orbit coupling, which is left out, splits the 5f bands of uranium, and DFT can miss strong correlation in them, so the real states at the Fermi level may be quite different.", "A partly filled f shell can have several states, which VASP didn't search, so this one may not be the lowest. We haven't tested this functional against measurements on such crystals."]}, "notes": ["The moments on uranium are the spins alone, without the orbital moment, which opposes the spin and is usually as large or larger. The real moments on uranium, and their order, may be quite different, and in many such metals they vanish.", "Uranium has no stable isotope, so this crystal is radioactive.", "A partly filled f shell can have several states, which VASP didn't search, so this one may not be the lowest. We haven't tested this functional against measurements on such crystals."], "values": {"volume_Å3_per_atom": 21.44, "density_g_per_cm3": 10.01, "formation_energy_eV_per_atom": -0.706, "band_gap_eV": 0.0, "magnetic_order": "antiferromagnetic", "net_spin_moment_μB_per_formula_unit": 0.0, "largest_atomic_spin_moment_μB": 1.57}, "structure": {"origin_choice": 2, "cell": {"a": 3.979, "c": 8.125}, "sites": [["U", "2c", 0.25, 0.25, 0.2833], ["As", "2a", 0.75, 0.25, 0], ["As", "2c", 0.25, 0.25, 0.6415]], "relaxed_in": "optB88-vdW", "starting_structure": "a measured one from the Crystallography Open Database", "before_relaxation": {"space_group": "P4/nmm", "origin_choice": 2, "cell": {"a": 3.954, "c": 8.116}, "sites": [["U", "2c", 0.25, 0.25, 0.2827], ["As", "2a", 0.75, 0.25, 0], ["As", "2c", 0.25, 0.25, 0.641]]}}, "measured": ["Measured at an unlisted temperature: a = 3.954 Å and c = 8.116 Å (Journal de Physique (Paris) 26, 561, 1965; COD 1541347). The relaxed volume is 1.4% larger. In the measured cell, the relaxed fractional coordinates put every atom within 0.01 Å of its measured place."], "notes_on_the_results": {"notes": ["Relaxed UAs₂: space group P4/nmm, 6 atoms in the primitive cell, 21.44 Å³ per atom, 10.01 g/cm³", "Neighbours: U has 9 As (4 at 2.88, 1 at 2.91 and 4 at 3.04 Å). As1 has 4 As at 2.81 Å and 4 U at 3.04 Å. As2 has 5 U (4 at 2.88 and 1 at 2.91 Å). The shortest U–U distance is 3.98 Å.", "Formation energy: −0.706 eV per atom, from α-U (space group Cmcm) and grey As (space group R-3m).", "Magnetism: undecided, since the lowest states are too close to rank with confidence. One has a net moment of 1.6 μB per formula unit, and the results here are for another, which is antiferromagnetic, with no net moment. Spins are parallel out to 4.51 Å, and opposed in all of the U–U pairs at 5.40 Å and in none at 5.63 Å. The spins form (001) layers 3.5 to 4.6 Å apart, two up and two down. The moments within atomic spheres, whose radii are about 0.4 of each atom's shortest bond and so grow with it, are U ±1.57, As2 ±0.09 μB.", "This is the lowest state found from seven collinear starts. On the structure relaxed from parallel spins, rougher runs with fewer k-points give the states these energies in meV per U, by the share of U–U pairs that are opposed: this order (none at 3.98 Å, none at 4.51 Å and all at 5.38 Å), −3.3; parallel, 0; none at 3.98 Å, all at 4.51 Å and none at 5.38 Å, +8.9; none at 3.98 Å, all at 4.51 Å and all at 5.38 Å, +11.3; all at 3.98 Å, half at 4.51 Å and half at 5.38 Å, +40. With each relaxed and with the full k-points, this state lies 2.5 meV per U below parallel spins. The list leaves out further states, from +33 up.", "Band gap (optB88-vdW): none, so it is a metal. The density of states at the Fermi level, averaged over about 0.1 eV, is 1.71 per eV per atom. Spin–orbit coupling, which is left out, splits the 5f bands of uranium, and DFT can miss strong correlation in them, so the real states at the Fermi level may be quite different."]}, "run_times": {"this_calculation": ["VASP, optB88-vdW single point, 12 runs: from 27 s (6 atoms, 192 k-points, light settings) to 5.7 min (12 atoms, 96 k-points, spin-polarised, light settings) on 16 vCPUs, summing to 28 min.", "The learned potential PET-OMat, finite-difference Hessian to precondition DFT's relaxation, 5 runs: from 8 s to 9 s (both of those: 6 atoms) on 4 vCPUs (AMD EPYC), summing to 43 s.", "VASP, optB88-vdW relaxation, 5 runs (spin-polarised): from 3.8 min (6 atoms, 144 k-points, 3 steps) to 13 min (12 atoms, 72 k-points, 4 steps) on 16 vCPUs, summing to 33 min.", "VASP, optB88-vdW single point with band energies (12 atoms, 196 k-points, bands at 57 k-points, spin-polarised): 7.2 min on 16 vCPUs (AMD EPYC).", "Together these used 18 vCPU-hours."]}}